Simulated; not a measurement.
{"formula": "CaScF5", "space_group": "Immm", "property": "large polarons", "method": {"name": "r²SCAN, by Fröhlich's model and Feynman's solution of it, from the band masses, the Born charges and the vibrations at Γ", "program": "dft", "known_error": "In our tests on six simple semiconductors and halides, the electrons' coupling lay within 20% of the value that follows from measurements in five (listed by Devreese, arXiv:cond-mat/0004497) and was half of it in CuCl (whose measured phonon we took from memory), and holes, edges of d or f bands and compounds of Pb, Bi or Po weren't tested."}, "notes": ["Masses are in electron masses, at the polar phonons' energy from each band edge, and α is the Fröhlich coupling. The model leaves out short-range forces, which can trap a carrier whatever its α.", "Here k is in the reciprocal vectors of the cell that is given.", "The remaining notes are on the crystal's structure and ground state.", "The gap of a halide in r²SCAN is typically 25 to 35% too narrow, by our tests."], "values": {"electron_frohlich_coupling": 22.7, "electron_polaron_binding_meV": null, "electron_polaron_mass_m_e": null, "hole_frohlich_coupling": 19.5, "hole_polaron_binding_meV": null, "hole_polaron_mass_m_e": null, "mean_longitudinal_polar_phonon_meV": 39}, "structure": {"cell": {"a": 3.984, "b": 6.712, "c": 8.342}, "sites": [["Ca", "2a", 0, 0, 0], ["Sc", "2c", 0.5, 0.5, 0], ["F", "2d", 0.5, 0, 0.5], ["F", "4h", 0, 0.3028, 0.5], ["F", "4i", 0, 0, 0.2619]], "relaxed_in": "r²SCAN", "starting_structure": "a calculated one from the Alexandria database"}, "ground_state": {"method": "r²SCAN", "program": "dft", "energy_above_hull_meV_per_atom": 56, "magnetic_order": "none"}, "notes_on_the_results": {"notes": ["ε∞ is 2.08 and ε₀ is too large to be sure of, and 1/ε∞ − 1/ε₀, as a mean over directions, is 0.416. The longitudinal polar modes that screen most lie between 8 and 82 meV. One mean stands for them only roughly.", "Electrons, at Γ: the conductivity mass is 3.2, and α uses ⟨√m⟩² = 7.1. Summed over the polar modes, α is 22.67, and with a mean phonon of 39 meV the length √(ħ/2mω) is 3.7 Å. The polaron is bound by 2220 meV, and its mass is 140000. With the band's anisotropy, the coupling is taken to add to the polaron's mass as α = 38.78 would in a round band. By direction and band, the masses run from about 1.2 to 100 or more, so one mass stands for them only roughly. The polaron's binding and mass count as no value, since so strongly coupled a carrier may well trap itself and hop, which a large polaron's model doesn't describe.", "Holes, at Γ: the conductivity mass is 5.0, and α uses ⟨√m⟩² = 5.4. Summed over the polar modes, α is 19.48, and with a mean phonon of 39 meV the length √(ħ/2mω) is 4.2 Å. The polaron is bound by 1700 meV, and its mass is 19000. With the band's anisotropy, the coupling is taken to add to the polaron's mass as α = 21.54 would in a round band. By direction and band, the masses run from about 3.7 to 12 or more, so one mass stands for them only roughly. The polaron's binding and mass count as no value, since so strongly coupled a carrier may well trap itself and hop, which a large polaron's model doesn't describe. Another valley at a point near k = (0.5, 0.5, 0), 0.08 eV further from the gap, is left out."]}, "run_times": {"this_property": ["r²SCAN DFPT Γ-point phonons, permittivity and Born charges with their ground state (7 atoms, 96 k-points, further k-points of its own for the field's response): 25 s on 16 vCPUs (Intel Xeon).", "r²SCAN single point with band energies, 6 runs (7 atoms, 96 k-points): from 5 s (bands at 20 k-points) to 10 s (bands at 22 k-points) on 4 vCPUs (Intel Xeon), summing to 47 s.", "Together these used 9.8 vCPU-minutes."]}}